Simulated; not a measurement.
{"fragment": "SiH4", "formula": "SiH4", "covered_by": "CH3*, 6 in the cell, or 3.8 a nm²", "face": "PtSi(011)", "about": "Part of a network of reactions for the thermal atomic layer deposition of PtSi on itself. The slab was cut from the crystal at rev-vdW-DF2's lattice (a = 5.657, b = 3.626, c = 5.967 Å), and is 8.2 Å thick, with its lowest 50% of atoms held and Si outermost. In rev-vdW-DF2 it had the lowest surface energy of 37 endings of 9 low-index faces that aren't polar, each in its smallest cell, at chemical potentials midway between those of the film's equilibria with its two neighbouring solids. In rev-vdW-DF2's tests of this slab with Cl, CO and an adatom, a finer k-mesh than the energies' moved an energy of adsorption by up to 0.02 eV (1.4%), and more held layers by 0.11 eV (9.7%), where the percentages are of those energies' mean size.", "method": "Plane-wave PAW DFT in our DFT code. rev-vdW-DF2 made the structures and vibrations, from starts that learned potentials proposed, and r²SCAN+rVV10, optB88-vdW and RPBE are single points on those structures. optB88-vdW is close kin to rev-vdW-DF2, so their agreement shows little. RPBE has no dispersion, so it binds large fragments too weakly, to the slab and to each other. A star marks what is adsorbed. Energies are electronic, with no zero-point energy unless they say so. PET-MAD ran with D3 dispersion. The slab is Pt48Si48, with its lowest 48 atoms held, in a cell of 1.58 nm² by 25 Å, with a dipole correction. Its k-mesh is 2×2 shifted for structures and 2×2 shifted for energies, which are extrapolated from a Gaussian smearing of 0.2 eV. Each energy had a search for lower electronic states. rev-vdW-DF2's also tested for a magnet, and the other methods have spin only where it found one. In a bond or a structure the slab's atoms are marked (s) and the layer's (l), and z is from the slab's highest atom under the layer alone. Atoms count as bonded within 1.22 times the sum of their covalent radii plus 0.1 Å, and hollows of different stacking aren't told apart. Wavenumbers are with the slab held still, so by the reduced mass the stretch of a bond to one of its atoms is too low, by up to about half where that atom is much the lighter. The layer is held still too, so the stretch of a heavy atom's bond to one of its light atoms can be several times too low. The layer's copies are spectators, and whatever the equation names is added to them. Every structure has that same count, which stay whole on the slab but are arranged anew, and its energy is taken against the layer alone, as its own search arranged it, which needn't be the lowest way. What is added can squeeze the spectators into the rest of a small cell, which can cost more than on a wide face at this coverage. Only a metal atom that is added, bare or in a complex, may bond to spectators, and not if one of its ligands is their like. Any other bond to one counts as another species, and so as another step. Whether such a layer would form, or last at a process's temperature, isn't tested here.", "the_layer_alone_in_rev-vdW-DF2": {"copies_by_their_bonds": {"C to 1 Si": 6}}, "known_errors": ["Against 9 binding energies of H, O and small molecules on Ru, Rh and Ir, derived from measurements, the mean absolute error was 0.33 eV (29% of the mean size) in rev-vdW-DF2, 0.49 (43%) in r²SCAN+rVV10, 0.33 (29%) in optB88-vdW and 0.29 (25%) in RPBE. In rev-vdW-DF2, all of them were too strong. RPBE's error is mostly that of NH₃ and two alkanes, which it binds too weakly or not at all. In rev-vdW-DF2, 7 differences between them of over 0.2 eV (0.61 on average) were 25% off, and 100% had the right sign. So rev-vdW-DF2 missed our pass mark (0.2 eV and 25%, with differences under 50% off and 85% right in sign). Trends between faces are barely tested. No measured case had a halogen, a precursor or a large ligand, or was on Mo or a compound.", "That check is of clean faces. Among spectators only two values were checked, water's binding among O on Ru and CO's barrier to burning among O on Rh (with 0.44 of a layer, against the measured 0.5), and the mean absolute error was 0.18 eV (20% of the mean size) in rev-vdW-DF2, 0.33 (37%) in r²SCAN+rVV10, 0.18 (21%) in optB88-vdW and 0.27 (30%) in RPBE. These are too few for a pass.", "A lower arrangement may exist. A fragment that is no step's reactant has seldom had such a start.", "Of 161 random states and tops on covered faces, a search twice as long from another seed found one lower by over 0.1 eV for 29 (18%), by 1.12 eV at most, and only a higher one for 25. It found one for 1 of the 2 that had none.", "In 14 random cases with no spin in the narrower cells, VASP's r²SCAN+rVV10 gave the saddles' heights over their two ends within 0.008 eV of this program's on average (1.0% of their mean size), and 0.04 eV at worst."], "search": "The learned potential PET-MAD relaxed 56 starts, and then 48 changes to the lowest. The starts brought the free molecule down onto the layer or into a hole in it, or took its poses from the clean face, so a lower form may lie behind a barrier. Another learned potential relaxed the lowest again. DFT relaxed 5 of the proposed structures.", "reaction": "SiH4(g) → SiH4*", "its_energy_eV": {"covered": {"rev-vdW-DF2": -0.26, "r²SCAN+rVV10": -0.27, "optB88-vdW": -0.34, "RPBE": 0.15, "range": "0.49 eV, 192% of their mean size (0.08 eV without RPBE)", "signs": "differ, but only by RPBE's"}, "clean": {"rev-vdW-DF2": -0.22, "r²SCAN+rVV10": -0.24, "optB88-vdW": -0.28, "RPBE": 0.13}}, "rise_from_the_clean_face_eV": {"rev-vdW-DF2": -0.04, "r²SCAN+rVV10": -0.03, "optB88-vdW": -0.06, "RPBE": 0.03, "range": "0.09 eV, of values near zero (0.03 eV without RPBE)", "signs": "too near zero to tell"}, "in_rev-vdW-DF2": {"bonded": "it lies clear of the slab", "bonded_on_the_clean_face": "no bond to the slab", "bonds_to_the_slab_Å": "none, and the nearest contact is 3.25 Å", "own_bonds_Å": {"Si1–H2": 1.49, "Si1–H3": 1.49, "Si1–H4": 1.5, "Si1–H5": 1.49}, "bader_charge_e": -0.03, "bader_charges_e": {"Si1": 2.61, "H2": -0.66, "H3": -0.66, "H4": -0.66, "H5": -0.66}, "work_function_eV": {"the_layer_alone": 4.23, "with_it": 4.29}, "wavenumbers_cm-1": "39 54 62 95 133 157 860 877 880 935 942 2145 2159 2167 2174", "to_the_nearest_spectators_Å": ["H5–H(l) 2.69", "H2–H(l) 2.73", "H3–H(l) 2.96"], "structure_Å": "Si1 0.00 0.00 3.14; H2 1.45 -0.04 3.48; H3 -0.22 0.87 1.95; H4 -0.76 0.55 4.30; H5 -0.48 -1.38 2.86; H(l) -2.87 -2.25 1.97; H(l) 3.78 0.71 2.27; H(l) 0.85 3.63 1.90"}, "run_times": ["a search for a fragment's layers with the learned potential PET-MAD (176 atoms): 6,573 s on 16 vCPUs (AMD EPYC).", "anneals by molecular dynamics, and relaxations with a learned potential, and not DFT (120 atoms): 118 s on one shared H100.", "relaxations with a learned potential, and not DFT, 2 runs (120 to 125 atoms): 1 to 2 s each on one shared H100.", "rev-vdW-DF2 relaxation of a slab in our DFT code, 9 runs (120 to 125 atoms): 216 to 902 s each on 16 vCPUs (AMD EPYC, Intel Xeon).", "rev-vdW-DF2 single point on a slab in our DFT code, with a search for lower electronic states, 3 runs (120 to 125 atoms): 105 to 474 s each on 16 vCPUs (AMD EPYC, Intel Xeon).", "a search for a fragment's poses with the learned potential PET-MAD (101 atoms): 230 s on 16 vCPUs (Intel Xeon).", "a search for a fragment's poses among spectators with the learned potential PET-MAD (125 atoms): 400 s on 16 vCPUs (AMD EPYC).", "r²SCAN+rVV10 single point on a slab in our DFT code, with a search for lower electronic states, 2 runs (120 to 125 atoms): 172 to 239 s each on 16 vCPUs (AMD EPYC).", "optB88-vdW single point on a slab in our DFT code, with a search for lower electronic states, 2 runs (120 to 125 atoms): 70 to 77 s each on 16 vCPUs (AMD EPYC, Intel Xeon).", "RPBE single point on a slab in our DFT code, with a search for lower electronic states, 2 runs (120 to 125 atoms): 42 to 45 s each on 16 vCPUs (AMD EPYC, Intel Xeon).", "rev-vdW-DF2 force constants of an adsorbate by finite differences in our DFT code (125 atoms): 481 s on 16 vCPUs (AMD EPYC)."]}